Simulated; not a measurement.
{"formula": "Ba4InSn", "space_group": "C2/c", "property": "orbital make-up of the electronic states", "method": {"name": "r²SCAN, with Löwdin's projections of the states", "program": "our DFT code", "known_error": "In our tests on 61 crystals, our DFT code and VASP agreed within 0.05 eV on a centre and 1 point on a share nine times in ten, but another choice of orbitals often changes a share by 10 to 60% of itself, and typically moves a centre by 0.1 eV, or by 0.3 for an early metal's d and 0.7 for a metal's p."}, "notes": ["Our DFT code projects the states on free atoms' orbitals, made orthogonal by Löwdin's method, and our own script averages over energy, so counts and shares are approximate.", "A shell's centre is the mean energy of the middle 80% of its filled states, over all its element's atoms, and its marks are the means around their 10% and 90% points. Its count includes its share of the bonds, so a formally empty shell has one too.", "Energies are from the Fermi level, and states are counted down to −17 eV. A shell may have gaps between its marks, so its centre is a mean and needn't be a level. Weight in a distant band can pull a mark far out, and the centre too.", "Densities of states are of both spins, and are converged to about 5%, except beside narrow peaks and in dips. Those at the Fermi level are averaged over about 0.1 eV, so beside a steep edge they take in its tail.", "The rest of the states lies in shells that aren't named, such as most elements' outer s, or in no orbital, as between the atoms. Most metals' empty p shells aren't projected on, so their neighbours' counts and shares take in part of that weight.", "The empty d shell of Ba is projected on for the shares, and not for the counts.", "The d shell of Ba is wide enough to take in part of the neighbours' states, so its weight at the Fermi level can be too high.", "These states are calculated without spin–orbit coupling, which would split Ba 5p, In 5p and Sn 5p."], "structure": {"cell": {"a": 11.178, "b": 15.981, "c": 7.879, "beta": 122.09}, "sites": [["Ba", "8f", 0.1268, 0.1768, 0.0785], ["Ba", "8f", 0.1936, 0.4475, 0.258], ["In", "4e", 0, 0.0096, 0.25], ["Sn", "4e", 0, 0.638, 0.25]], "relaxed_in": "r²SCAN", "starting_structure": "a calculated one from the Alexandria database"}, "values": {"filled_shells": {"Ba 5p": {"electrons_per_atom": 6.0, "centre_eV": -14.42, "lower_mark_eV": -14.7, "upper_mark_eV": -14.1}, "In 5s": {"electrons_per_atom": 1.7, "centre_eV": -4.74, "lower_mark_eV": -5.3, "upper_mark_eV": -3.4}, "In 5p": {"electrons_per_atom": 3.3, "centre_eV": -0.61, "lower_mark_eV": -3.6, "upper_mark_eV": -0.2}, "Sn 5s": {"electrons_per_atom": 1.8, "centre_eV": -6.46, "lower_mark_eV": -6.6, "upper_mark_eV": -5.9}, "Sn 5p": {"electrons_per_atom": 4.3, "centre_eV": -1.08, "lower_mark_eV": -1.7, "upper_mark_eV": -0.4}}, "states_at_the_fermi_level_per_eV_per_atom": 0.41, "mean_states_per_eV_per_atom_in_ranges_from_the_fermi_level": {"−1.5 to 0 eV": 0.97, "−0.3 to 0 eV": 1.11, "0 to 0.3 eV": 0.65, "0 to 1.5 eV": 1.09}, "shares_at_the_fermi_level_percent": {"Ba 5d": 53, "In 5p": 24, "Sn 5p": 10, "In 5s": 1, "Sn 5s": 1, "the rest": 11}, "states_at_the_fermi_level_per_eV_per_atom_of_its_element": {"Ba 5d": 0.33, "In 5s": 0.025, "In 5p": 0.6, "Sn 5s": 0.016, "Sn 5p": 0.24}}, "ground_state": {"method": "r²SCAN", "program": "our DFT code", "energy_above_hull_meV_per_atom": 83, "magnetic_order": "none"}, "notes_on_the_results": {"notes": ["Within 1.5 eV of the Fermi level the density of states, per eV and atom and averaged over about 0.1 eV, is highest (1.60) at +1.05 eV. Within 1.5 eV of the Fermi level it is lowest (0.41) at the Fermi level."]}, "run_times": {"this_property": ["Our DFT code, r²SCAN single point with density of states, 2 runs (12 atoms, 5×5×5 k-mesh, 10×10×10 k-mesh for the density of states): 2.0 to 2.2 min each on 16 vCPUs (AMD EPYC).", "Of these, the runs added for the analysis of the shells (methods run: r²SCAN) used 35 vCPU-minutes.", "Of these, the runs added for the analysis of the Fermi level (methods run: r²SCAN) used 32 vCPU-minutes.", "A calculation may also rest on runs that weren't added for it."]}}